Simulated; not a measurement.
{"formula": "SrFeSbO5", "space_group": "C2/c", "property": "infrared spectrum", "method": {"name": "r²SCAN+U (U = 2.5 eV on Fe), from the harmonic vibrations at Γ and the Born charges, with those charges from Berry phases, and with the electronic permittivity in HSE06", "program": "dft", "known_error": "In our tests of r²SCAN on 200 measured infrared and Raman lines of 41 crystals, half of the frequencies were within 1.6% and nine in ten within 7%, soft ones worst, but no intensity was compared with a measurement; none of those tests was on a magnet."}, "notes": ["In our tests HSE06's electronic permittivity was 5% below the measured one in MnO, and 7 to 25% below PBEsol+U's in four oxides.", "By symmetry, the optical modes are 9Ag + 12Bg, seen in Raman spectra alone; and 11Au + 13Bu, seen in infrared spectra alone.", "Only a few kinds of bond are examined in naming a mode's motion, so it may also stretch others.", "The lines are at their harmonic, transverse frequencies. Stability away from Γ wasn't calculated. Intensities are areas, averaged over directions and for a mole of the formula as it's written. A relative one has the largest as 100, and is null where symmetry forbids the line. Brackets give the direction of the field that is absorbed. Only the main shares of the kinetic energy are given.", "The values leave out spin–orbit coupling.", "The remaining notes are on the crystal's structure and ground state.", "In our tests on oxides, the gap in r²SCAN with a U missed measured ones by 0.5 eV on average, and was about as often too wide as too narrow.", "r²SCAN+U can choose the wrong magnetic order, or give one to a crystal that really has none."], "caution": "Some of these results are doubtful; see the notes after them.", "structure": {"cell": {"a": 6.887, "b": 9.395, "c": 7.4, "beta": 113.45}, "sites": [["Sr", "4e", 0, 0.3328, 0.25], ["Fe", "4e", 0, 0.6869, 0.25], ["Sb", "4a", 0, 0, 0], ["O", "4e", 0, 0.0696, 0.25], ["O", "8f", 0.0979, 0.1963, 0.5974], ["O", "8f", 0.1994, 0.4416, 0.9185]], "relaxed_in": "r²SCAN+U (U = 2.5 eV on Fe)", "starting_structure": "a calculated one from the Alexandria database"}, "values": {"infrared_active_lines": 24, "strongest_line_cm-1": 662, "its_intensity_km_per_mol": 1022, "total_intensity_km_per_mol": 6066, "highest_polar_longitudinal_frequency_cm-1": 812, "lines": [{"frequency_cm-1": 61, "symmetry": "Bg", "relative_intensity": null, "raman_active": true, "kinetic_energy": "Sr 86%"}, {"frequency_cm-1": 70, "symmetry": "Bu (⊥ b)", "relative_intensity": 6, "raman_active": false, "kinetic_energy": "Sr 67%, Sb 21%"}, {"frequency_cm-1": 77, "symmetry": "Bg", "relative_intensity": null, "raman_active": true, "kinetic_energy": "O 70%, Fe 25%"}, {"frequency_cm-1": 130, "symmetry": "Ag", "relative_intensity": null, "raman_active": true, "kinetic_energy": "Sr 60%, O 25%"}, {"frequency_cm-1": 135, "symmetry": "Bu (⊥ b)", "relative_intensity": 0, "raman_active": false, "kinetic_energy": "Sb 40%, Sr 26%, O 19%"}, {"frequency_cm-1": 146, "symmetry": "Bg", "relative_intensity": null, "raman_active": true, "kinetic_energy": "Sr 68%, Fe 20%"}, {"frequency_cm-1": 146, "symmetry": "Au (∥ b)", "relative_intensity": 0, "raman_active": false, "kinetic_energy": "Sb 52%, O 21%, Sr 19%"}, {"frequency_cm-1": 167, "symmetry": "Bu (⊥ b)", "relative_intensity": 5, "raman_active": false, "kinetic_energy": "Sr 37%, Sb 29%, O 21%"}, {"frequency_cm-1": 192, "symmetry": "Bg", "relative_intensity": null, "raman_active": true, "kinetic_energy": "O 51%, Sr 31%, Fe 18%"}, {"frequency_cm-1": 200, "symmetry": "Au (∥ b)", "relative_intensity": 5, "raman_active": false, "kinetic_energy": "Sr 49%, Sb 29%, O 19%"}, {"frequency_cm-1": 208, "symmetry": "Ag", "relative_intensity": null, "raman_active": true, "kinetic_energy": "Fe 35%, O 34%, Sr 31%"}, {"frequency_cm-1": 217, "symmetry": "Bu (⊥ b)", "relative_intensity": 6, "raman_active": false, "kinetic_energy": "O 44%, Fe 37%, Sb 17%"}, {"frequency_cm-1": 218, "symmetry": "Bu (⊥ b)", "relative_intensity": 12, "raman_active": false, "kinetic_energy": "O 34%, Fe 33%, Sb 23%"}, {"frequency_cm-1": 222, "symmetry": "Bg", "relative_intensity": null, "raman_active": true, "kinetic_energy": "O 53%, Fe 39%"}, {"frequency_cm-1": 242, "symmetry": "Ag", "relative_intensity": null, "raman_active": true, "kinetic_energy": "O 84%"}, {"frequency_cm-1": 242, "symmetry": "Au (∥ b)", "relative_intensity": 4, "raman_active": false, "kinetic_energy": "O 64%, Sb 22%"}, {"frequency_cm-1": 262, "symmetry": "Au (∥ b)", "relative_intensity": 6, "raman_active": false, "kinetic_energy": "Sb 48%, O 34%"}, {"frequency_cm-1": 270, "symmetry": "Bu (⊥ b)", "relative_intensity": 2, "raman_active": false, "kinetic_energy": "O 85%"}, {"frequency_cm-1": 281, "symmetry": "Bg", "relative_intensity": null, "raman_active": true, "kinetic_energy": "O 51%, Fe 48%"}, {"frequency_cm-1": 283, "symmetry": "Bu (⊥ b)", "relative_intensity": 35, "raman_active": false, "kinetic_energy": "O 76%"}, {"frequency_cm-1": 300, "symmetry": "Au (∥ b)", "relative_intensity": 29, "raman_active": false, "kinetic_energy": "O 56%, Sb 33%"}, {"frequency_cm-1": 310, "symmetry": "Ag", "relative_intensity": null, "raman_active": true, "kinetic_energy": "O 100%"}, {"frequency_cm-1": 313, "symmetry": "Bu (⊥ b)", "relative_intensity": 58, "raman_active": false, "kinetic_energy": "O 66%, Sb 26%"}, {"frequency_cm-1": 356, "symmetry": "Bg", "relative_intensity": null, "raman_active": true, "kinetic_energy": "O 92%"}, {"frequency_cm-1": 383, "symmetry": "Au (∥ b)", "relative_intensity": 20, "raman_active": false, "kinetic_energy": "O 80%, Sb 15%"}, {"frequency_cm-1": 388, "symmetry": "Bu (⊥ b)", "relative_intensity": 7, "raman_active": false, "kinetic_energy": "O 60%, Sb 21%, Fe 19%"}, {"frequency_cm-1": 397, "symmetry": "Ag", "relative_intensity": null, "raman_active": true, "kinetic_energy": "O 70%, Fe 29%"}, {"frequency_cm-1": 399, "symmetry": "Bg", "relative_intensity": null, "raman_active": true, "kinetic_energy": "O 87%"}, {"frequency_cm-1": 418, "symmetry": "Au (∥ b)", "relative_intensity": 3, "raman_active": false, "kinetic_energy": "O 63%, Sb 23%"}, {"frequency_cm-1": 433, "symmetry": "Ag", "relative_intensity": null, "raman_active": true, "kinetic_energy": "O 99%"}, {"frequency_cm-1": 451, "symmetry": "Au (∥ b)", "relative_intensity": 10, "raman_active": false, "kinetic_energy": "O 71%, Sb 21%"}, {"frequency_cm-1": 453, "symmetry": "Bu (⊥ b)", "relative_intensity": 45, "raman_active": false, "kinetic_energy": "O 63%, Fe 20%, Sb 17%"}, {"frequency_cm-1": 463, "symmetry": "Au (∥ b)", "relative_intensity": 49, "raman_active": false, "kinetic_energy": "O 81%, Sb 16%"}, {"frequency_cm-1": 467, "symmetry": "Bg", "relative_intensity": null, "raman_active": true, "kinetic_energy": "O 91%"}, {"frequency_cm-1": 492, "symmetry": "Ag", "relative_intensity": null, "raman_active": true, "kinetic_energy": "O 100%"}, {"frequency_cm-1": 584, "symmetry": "Bg", "relative_intensity": null, "raman_active": true, "kinetic_energy": "O 89%", "motion": "stretches Fe–O and Sb–O"}, {"frequency_cm-1": 607, "symmetry": "Ag", "relative_intensity": null, "raman_active": true, "kinetic_energy": "O 89%", "motion": "stretches Fe–O"}, {"frequency_cm-1": 612, "symmetry": "Bg", "relative_intensity": null, "raman_active": true, "kinetic_energy": "O 94%", "motion": "stretches Sb–O and Fe–O"}, {"frequency_cm-1": 616, "symmetry": "Bu (⊥ b)", "relative_intensity": 72, "raman_active": false, "kinetic_energy": "O 90%", "motion": "stretches Sb–O and Fe–O"}, {"frequency_cm-1": 644, "symmetry": "Au (∥ b)", "relative_intensity": 91, "raman_active": false, "kinetic_energy": "O 89%", "motion": "stretches Fe–O and Sb–O"}, {"frequency_cm-1": 662, "symmetry": "Bu (⊥ b)", "relative_intensity": 100, "raman_active": false, "kinetic_energy": "O 91%", "motion": "stretches Fe–O and Sb–O"}, {"frequency_cm-1": 753, "symmetry": "Bu (⊥ b)", "relative_intensity": 28, "raman_active": false, "kinetic_energy": "O 94%", "motion": "stretches Sb–O"}, {"frequency_cm-1": 755, "symmetry": "Au (∥ b)", "relative_intensity": 0, "raman_active": false, "kinetic_energy": "O 96%", "motion": "stretches Sb–O and Fe–O"}, {"frequency_cm-1": 759, "symmetry": "Ag", "relative_intensity": null, "raman_active": true, "kinetic_energy": "O 100%", "motion": "stretches Sb–O and Fe–O"}, {"frequency_cm-1": 813, "symmetry": "Bg", "relative_intensity": null, "raman_active": true, "kinetic_energy": "O 97%", "motion": "stretches Sb–O"}]}, "ground_state": {"method": "r²SCAN+U", "program": "dft", "energy_above_hull_meV_per_atom": 18, "magnetic_order": "antiferromagnetic"}, "notes_on_the_results": {"notes": ["The second strongest line, at 644 cm⁻¹, is 91% as strong as the strongest, so a small error could make them change places.", "The Born charges, as means over directions and each element's atoms, are 2.51 for Sr, 2.91 for Fe, 5.22 for Sb and −2.13 for O. A line's dipole needn't follow from the mean Born charges, since their principal values run from −3.43 to −1.32 for O."]}, "run_times": {"this_property": ["r²SCAN+U finite-difference Γ-point phonons with their ground state (32 atoms, 40 k-points, spin-polarised): 38 s on one H100 GPU.", "r²SCAN+U single point with Berry-phase polarisation, 18 runs (32 atoms, 60 k-points, spin-polarised): 1.7 to 6.5 min each on 4 vCPUs, summing to 44 min.", "r²SCAN+U single point with Berry-phase polarisation, 4 runs (32 atoms, 60 k-points, spin-polarised): 4 to 5 s each on one H100 GPU, summing to 18 s.", "r²SCAN+U single point with Berry-phase polarisation, 3 runs (32 atoms, 60 k-points, spin-polarised): 33 to 37 s each on 16 vCPUs (AMD EPYC), summing to 1.7 min.", "HSE06 single point (32 atoms, 12 k-points, spin-polarised): 39 s on 16 vCPUs (AMD EPYC).", "HSE06 DFPT permittivity and Born charges with their ground state (32 atoms, 12 k-points, further k-points of its own for the field's response, spin-polarised): 6.0 min on 32 vCPUs (AMD EPYC).", "Together these used 6.8 vCPU-hours and 56 s of an H100."]}}